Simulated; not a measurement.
{"formula": "Rb4I3Cl", "space_group": "Cmmm", "property": "orbital make-up of the electronic states", "method": {"name": "r²SCAN+rVV10, with Löwdin's projections of the states", "program": "our DFT code", "known_error": "In our tests on 61 crystals, our DFT code and VASP agreed within 0.05 eV on a centre and 1 point on a share nine times in ten, but another choice of orbitals often changes a share by 10 to 60% of itself, and typically moves a centre by 0.1 eV, or by 0.3 for an early metal's d and 0.7 for a metal's p."}, "notes": ["Our DFT code projects the states on free atoms' orbitals, made orthogonal by Löwdin's method, and our own script averages over energy, so counts and shares are approximate.", "A shell's centre is the mean energy of the middle 80% of its filled states, over all its element's atoms, and its marks are the means around their 10% and 90% points. Its count includes its share of the bonds, so a formally empty shell has one too.", "Energies are from the valence-band top, and states are counted down to −17 eV. A shell may have gaps between its marks, so its centre is a mean and needn't be a level. Weight in a distant band can pull a mark far out, and the centre too.", "The shares of the highest filled and the lowest empty state are means over any states that are degenerate with them. Those within 0.3 eV can differ, since a flatter band nearby can outweigh that state.", "These states are calculated without spin–orbit coupling, which would split I 5p and Rb 4p.", "The remaining notes are on the crystal's structure and ground state.", "The gap of a halide in r²SCAN+rVV10 is typically 25 to 35% too narrow, by our tests.", "With spin–orbit coupling a gap in r²SCAN+rVV10 is usually too narrow, so it needn't be nearer the real one than the gap without."], "caution": "Some of these results are doubtful; see the notes after them.", "structure": {"cell": {"a": 10.093, "b": 14.25, "c": 5.033}, "sites": [["Rb", "4g", 0.2308, 0, 0], ["Rb", "4j", 0, 0.239, 0.5], ["I", "2c", 0.5, 0, 0.5], ["I", "4e", 0.25, 0.25, 0], ["Cl", "2d", 0, 0, 0.5]], "relaxed_in": "r²SCAN+rVV10", "starting_structure": "a calculated one from the Alexandria database"}, "values": {"filled_shells": {"Rb 4p": {"electrons_per_atom": 6.0, "centre_eV": -9.49, "lower_mark_eV": -9.6, "upper_mark_eV": -9.3}, "I 5p": {"electrons_per_atom": 5.7, "centre_eV": -0.6, "lower_mark_eV": -1.0, "upper_mark_eV": -0.2}, "Cl 3p": {"electrons_per_atom": 5.8, "centre_eV": -1.39, "lower_mark_eV": -1.5, "upper_mark_eV": -1.1}}, "shares_within_0.3_eV_of_the_valence_band_top_percent": {"I 5p": 98, "Cl 3p": 1, "the rest": 2}, "shares_within_0.3_eV_of_the_conduction_band_bottom_percent": {"I 5p": 2, "the rest": 98}, "shares_of_the_highest_filled_state_percent": {"I 5p": 98, "Cl 3p": 1, "the rest": 1}, "shares_of_the_lowest_empty_state_percent": {"the rest": 100}}, "ground_state": {"method": "r²SCAN+rVV10", "program": "our DFT code", "energy_above_hull_meV_per_atom": 20, "magnetic_order": "none"}, "notes_on_the_results": {"notes": ["The highest energy at which Rb 4p holds most of the states is −9.19 eV, and the next band begins 7.60 eV above that.", "The rest of the states lies in shells that aren't named, such as most elements' outer s, or in no orbital, as between the atoms. At the conduction-band bottom it is so large that the named shells are a poor description. Most metals' empty p shells aren't projected on, so their neighbours' counts and shares take in part of that weight."]}, "run_times": {"this_property": ["Our DFT code, r²SCAN+rVV10 single point with density of states (8 atoms, 45 k-points, 539-point k-mesh for the density of states): 24 s on 16 vCPUs (Intel Xeon)."]}}